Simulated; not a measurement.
{"formula": "Ba2Ti2O5", "space_group": "Imma", "property": "magnetic ground state among collinear orders", "method": {"name": "r²SCAN+U (U = 1.4 eV on Ti)", "program": "dft", "known_error": "On oxides and halides with a U in our tests, it told rightly whether a magnet has a net moment or is an antiferromagnet in 158 of 184, missed measured ordered moments by 0.3 μB on average, and gave an order to 10 of 11 that really have none. Its competing phases and elements may have used any of our builds. Put on one zero, their energies agreed within 0.13 meV per atom in nine of ten, but about one magnetic run in fifty ended in another state."}, "notes": ["The moments are spins alone, and a site's is that within a sphere whose radius is about 0.4 of its atom's shortest bond.", "A label such as Ti1 counts that element's sites, in the structure's order.", "The polarisation is averaged over about 0.1 eV.", "A U can give moments to a compound with one d electron that really has none, as it does the metal SrVO₃, and VO₂, whose ions really pair."], "caution": "Some of these results are doubtful; see the notes after them.", "structure": {"cell": {"a": 5.77, "b": 16.023, "c": 5.843}, "sites": [["Ba", "8h", 0, 0.1164, 0.5033], ["Ti", "4a", 0, 0, 0], ["Ti", "4e", 0, 0.25, 0.0403], ["O", "4c", 0.25, 0.25, 0.25], ["O", "8g", 0.25, 0.0046, 0.25], ["O", "8h", 0, 0.1335, 0.9713]], "relaxed_in": "r²SCAN+U (U = 1.4 eV on Ti)", "starting_structure": "a calculated one from the Open Quantum Materials Database"}, "values": {"magnetic_order": "ferromagnetic", "kind_of_order_is_decided_in_this_method": true, "net_moment_μB_per_formula_unit": 2.0, "magnetisation_T": 0.17, "site_moments_μB": {"Ti1": 0.6, "Ti2": 0.46, "O1": -0.03}, "spin_polarisation_at_fermi_level_percent": 100, "whole_band_gap_of_the_insulating_spin_eV": 3.12, "list_of_orders": [{"order": "parallel spins", "energy_meV_per_magnetic_atom": 0}, {"order": "spins opposed in none of the Ti2–Ti2 pairs at 3.79 Å, half of the Ti1–Ti2 pairs at 4.01 Å and none of the Ti1–Ti1 pairs at 4.11 Å", "energy_meV_per_magnetic_atom": 10.4}, {"order": "spins opposed in none of the Ti2–Ti2 pairs at 3.79 Å, all of the Ti1–Ti2 pairs at 4.01 Å and none of the Ti1–Ti1 pairs at 4.11 Å", "energy_meV_per_magnetic_atom": 22}, {"order": "spins opposed in all of the Ti2–Ti2 pairs at 3.79 Å, all of the Ti1–Ti2 pairs at 4.01 Å and all of the Ti1–Ti1 pairs at 4.11 Å", "energy_meV_per_magnetic_atom": 67}]}, "ground_state": {"method": "r²SCAN+U", "program": "dft", "energy_above_hull_meV_per_atom": 48}, "notes_on_the_results": {"notes": ["By their coarse meshes of k-points, the list's energies can be several meV off.", "The lowest calculated mixture of competing phases rests on the fitted energy of Ti, with which that metal's compounds are usually off by 0.1 eV for each of its atoms, and seldom by over 0.3. Alloys and other metal-rich compounds of Ti are left out in r²SCAN+U, and one of them might lower the mixture.", "The pairs that O bridges at over 140° are Ti–O–Ti at 3.79 to 4.11 Å (163 to 180°).", "This is the lowest state found from 12 collinear starts. The list's distances and energies, per Ti, are from rougher runs with fewer k-points, on the structure relaxed from parallel spins. With the two compared states relaxed and with the full k-points, the best other state of short period (spins opposed in none of the Ti2–Ti2 pairs at 3.79 Å, all of Ti1–Ti2 at 4.01 Å and none of Ti1–Ti1 at 4.11 Å) lies 21 meV per Ti higher. An order that turns over less often, as with two layers up and two down, or unevenly, as with one spin in four, lies closer to parallel spins, at +9.9 meV per Ti with the full k-points, but isn't counted as the best other state. At least one more order whose period is longer than the shortest in its direction lies closer too, and isn't counted either. The list leaves out further states, from +25 up.", "The electrons with a U may settle in several states, and this is the lowest that a search found in this cell.", "It is a half-metal, with its gap in the minority spin.", "The crystal comes out as a metal with its U, which suits insulators: a U favours moments, and an order of charges or orbitals that would open a gap can be missed."]}}